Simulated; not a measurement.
{"formula": "Sc2Co5SnB2", "space_group": "P4/mbm", "property": "Bader charges", "method": {"name": "r²SCAN, with Bader's analysis of the density", "program": "our DFT code", "known_error": "In our tests on over 100 crystals, our DFT code's and VASP's mean charges of an element differed by 0.01 e in the median, and by about 0.3 e at most, in perchlorates, where our DFT code's match a calculation with all the electrons."}, "notes": ["Sites are numbered by element in the order of the structure's list, and are given only where an element's atoms differ by 0.05 e or more.", "A Bader charge is not an oxidation state: in a salt it's usually smaller, and in an alloy it also counts how the atoms share the space.", "Our own script averages the atoms' charges, and gives any maximum of the density on a bond between two like atoms of a non-metal or metalloid to those atoms.", "Electrons between the atoms, as in an electride, count as an atom's unless the density has a maximum there.", "The values leave out spin–orbit coupling.", "The remaining notes are on the crystal's structure and ground state.", "r²SCAN puts the magnetic metals Cr, Fe and Co too low in energy beside many of their compounds, so one that has been made can seem unstable, most of all where that element is among its competing phases.", "r²SCAN can give a metal moments that are too large, or that the real one lacks, and can choose the wrong order."], "caution": "The crystal's structure or ground state is in some doubt; see the notes after the results.", "structure": {"cell": {"a": 8.86, "c": 3}, "sites": [["Sc", "4g", 0.1768, 0.6768, 0], ["Co", "2c", 0, 0.5, 0.5], ["Co", "8j", 0.0695, 0.2303, 0.5], ["Sn", "2a", 0, 0, 0], ["B", "4g", 0.3821, 0.8821, 0]], "relaxed_in": "r²SCAN", "starting_structure": "a calculated one from the Alexandria database"}, "values": {"mean_charges_e": {"Sc": 1.56, "Co": -0.41, "Sn": 0.05, "B": -0.56}, "charges_of_unlike_sites_e": {"Co1": -0.26, "Co2": -0.44}, "mean_basin_volumes_Å3": {"Sc": 9.7, "Co": 12.7, "Sn": 17.5, "B": 8.6}}, "ground_state": {"method": "r²SCAN", "program": "our DFT code", "energy_above_hull_meV_per_atom": 12, "magnetic_order": "ferrimagnetic", "kind_of_order_is_decided_in_this_method": false}, "notes_on_the_results": {"notes": ["The remaining notes are on the crystal's structure and ground state.", "The magnetic order is undecided, since the lowest states are too close to rank with confidence."]}, "run_times": {"this_property": ["Our DFT code, r²SCAN single point with Bader charges (20 atoms, 352 k-points, spin-polarised): 5.8 min on 16 vCPUs (AMD EPYC)."]}}